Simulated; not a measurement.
{"title": "A matched pair for the selective deposition of Mo: MoCl₅, with BuPO₃H₂ as the inhibitor, on oxidised Co and on SiO₂", "precursor": "MoCl₅ [molybdenum pentachloride]", "inhibitor": "BuPO₃H₂ [butylphosphonic acid]", "co-reactant": "H₂ [hydrogen]", "series": ["Selective deposition: MoCl₅ [molybdenum pentachloride], after BuPO₃H₂ [butylphosphonic acid], on two surfaces. The first is each member in turn, and the second is amorphous SiO₂ with 4.1 OH per nm²", "Selective deposition: MoCl₅ [molybdenum pentachloride], after each inhibitor, on two surfaces. The first is wurtzite CoO(0001) with 5.7 bridging OH per nm² (a model of cobalt's native oxide), and the second is amorphous SiO₂ with 4.1 OH per nm²"], "method": "Plane-wave PAW DFT, on periodic slabs. Learned potentials quenched any glass and proposed the poses and paths, and r²SCAN+rVV10 refined the lowest, so it gives the structures, bond lengths and charges. The other functionals' energies are single points on those structures, with hybrids only where the slab has a gap. A lower pose or path may exist, and only a few sorts of first reaction were searched. On a layer those were up to three sorts at what is left of the surface, and one attack on the inhibitor.", "known_errors": "Such calculations failed our test of whether they predict a measured selectivity. A kinetic rule, which we fixed beforehand, turned their energies into a call of growth on one surface, on the other, or with no selectivity. It was right for 22 of 50 published cases (44%), where always saying “no selectivity” is right for 25. Of the 25 selective cases it got 6 and had 3 backwards, and it called 9 of the other 25 selective. Where all the functionals agreed it was right for 19 of 38. On 24 further cases it got 11, as does that same guess. This tests the slabs, the energies and that rule together, and says nothing of any one energy's accuracy. The simpler comparisons of rates that are given here weren't tested themselves, and neither they nor the methods' agreement should be read as a forecast of whether or where a film grows. Each surface is one small, ideal patch, which is taken to stay as it is. A rate is that of the most reactive site that was found, however scarce, so a face with few such sites can seem as reactive as one with many. Steps, grain boundaries, dirt, later reactions, the precursor's decomposition in the gas and the growth of nuclei are left out, so a ratio of first steps' rates isn't a film's selectivity. This method's transition states missed our check against measurements: r²SCAN+rVV10 put 18 of 19, mostly of small molecules on silicon and metals, lower against the gas than experiments do, and was off by 0.38 eV on average (76% of their mean size, or 3.7 decades in a rate at 250 °C), and rev-vdW-DF2 by 0.30 eV (59%). A second check judged r²SCAN+rVV10's mean errors by pass marks that we fixed beforehand. Its measurements are mostly of small molecules, and its desorptions mostly of weakly bound ones, near 200 K. The 55 free-energy barriers to desorption from metals were 22% off, mostly too high, which passes, but is no better than guessing one value for all (rev-vdW-DF2 was 30% off, mostly too low, and misses). Without Au and Ag r²SCAN+rVV10's error is 32%, which would miss. The 31 on bare oxides and graphite were 18% off, which passes (rev-vdW-DF2 was 29% off, and misses). The 20 prefactors of desorption were 1.5 decades off, mostly too high, which only just passes, but is no better than guessing one value for all. The 16 free-energy barriers to a first reaction on metals were 26% off, mostly too low, which misses (rev-vdW-DF2 was 26% off, mostly too low, and misses). The 14 free-energy barriers to a layer's decomposition on metals were 51% off, mostly too high, which misses, and is no better than guessing one value for all (rev-vdW-DF2 was 50% off, and misses). The worst was four times too high, in a perfect layer that left its fragments no free site, and 3 more layers gave no value. The 10 chances that a precursor reacts at a collision were 4.2 decades off, too high in 8, which misses, and is no better than guessing one value for all (rev-vdW-DF2 was 4.0 decades off, too high in 8, and misses). About half of those references are our estimates from the dose that saturates a face, whereas the calculation is for its best site. The 12 chances that H₂ or CH₄ reacts at a collision with a metal were 1.6 decades off, too high in 12, which passes (rev-vdW-DF2 was 1.0 decades off, too high in 10, and passes). The 43 full layers' densities were 27% off, which misses. On metals the outcome was right for 42 of 43 molecules that react on heating, and 18 of 27 that leave whole, which misses. Another 5 of its slowest cases hadn't ended. No rate was checked for a precursor of Mo, Ru or Hf, on a native oxide, or for any precursor on a layer. On the cobalt oxide, rev-vdW-DF2 and optB88-vdW nearly close the slab's gap (to 0.1 and 0.2 eV, against 0.9 in r²SCAN+rVV10 and 2.6 in HSE06-D3(BJ)), so their values there deserve less trust. For two layers' loss by heat they put the products 0.4 to 1.1 eV (18 to 36%) below r²SCAN+rVV10's, where HSE06-D3(BJ) put them 0.3 eV above. The SiO₂ slab isn't in its lowest form. The values here count from the slab as it was prepared, unless they say otherwise.", "definitions": "Energies are electronic ones, in eV, with no zero-point term. A binding energy, a top and a reaction energy count from the surface and the molecule apart, and are negative where they lie lower. A reaction's top is its highest saddle, or what stands in for one, and its products may lie higher still. Its barrier is that top above the whole molecule's bound state, as it's given. No barrier was searched between that state and the gas or a path's start, so the desorption barrier is taken as the binding's size. A reaction's values are those of the site where its path was followed, and its product may lie lower at another. A table of the fastest reaction's rates takes each method's own fastest at each temperature. But on a layer each reaction's way in from the gas was followed too, and gives the top where it's the harder step. A layer's loss counts from the intact layer, with any co-reactant apart. It's that of one of the better-held molecules, so a weaker one may go sooner, and the last ones later. A method that has no value for it is given r²SCAN+rVV10's in the fates. Those and the uptakes are a freshly dosed layer's, before any co-reactant. A star marks what is bound to the surface, and ·H a molecule or ligand that has taken up a hydrogen.", "rates": {"about": "Rates are by transition-state theory, from each named method's energies on r²SCAN+rVV10's structures, with a value for each temperature. The spread is the range of the methods' logarithms. rev-vdW-DF2 and optB88-vdW are close kin, so their agreement shows little. Gases are ideal, with their translation, rigid rotation, symmetry number and spin. Calculated vibrations are r²SCAN+rVV10's harmonic ones, of the whole molecule and of the surface's light atoms that it engages. A small imaginary one counts as real, and any under 50 cm⁻¹ is raised to that. Vibrations from the clean face are r²SCAN+rVV10's harmonic ones for the same sort of state without the inhibitor, so they leave out any entropy that crowding takes. Estimated vibrations come from a rule of ours, which turns a gas's rigid motions into soft vibrations and is fitted to calculated ones, so their prefactors are only typical ones. On 919 calculated states, most of them outside that fit, it misses the free energy's thermal part by 12% on average (about 13-fold in a rate at 280 °C), and by far more with bulky ligands, so it's shifted to match a like calculated state where there is one. Every site is taken to cover 0.2 nm², to match the calculated one, to ignore its neighbours and to trap each molecule that strikes it while it's empty. Desorption follows from that by detailed balance. “At once” marks a constant over kT/h, about 10¹³ s⁻¹, where this theory fails and no spread is given. A reaction's rate is how fast an unreacted site is converted for good, if that were its only reaction. A product can fall back until its by-product leaves, or until a further step uses it up, which is assumed to take a second. Only the time that a site spends unreacted is counted, so a rate can exceed that step's. A reaction with no barrier, whose product lies below the bound molecule, is taken straight from the gas, with no wait as that molecule, so its rate is an upper limit. A layer's group that leaves as a molecule counts as lost only once it's in the gas. The rate includes the wait for a molecule, so it can't exceed the collisions, and methods that all reach that limit may still differ on the barrier. Tunnelling, other conformers and a weakly bound molecule's free gliding are left out, so the spread isn't the whole error. These are single steps on an ideal face, and not rates of growth.", "celsius": [250, 400, 550], "pressures_Pa": {"precursor": 10, "inhibitor": 100, "co-reactant": 100}}, "surfaces": {"oxidised Co": {"is": "wurtzite CoO(0001) with 5.7 bridging OH per nm² (a model of cobalt's native oxide)", "note": "A real native oxide is disordered, has the metal beneath it, and is closer to Co(OH)₂ and rock-salt CoO, whose Co has six bonds. Wurtzite stands in for those because a rock-salt slab had several orbital states within about 0.1 eV, between which repeated runs differed. No Hubbard U is applied to Co.", "slab's_band_edges_from_the_vacuum_eV": {"r²SCAN+rVV10": {"highest_filled": -4.19, "lowest_empty": -3.25}, "HSE06-D3(BJ)": {"highest_filled": -5.26, "lowest_empty": -2.65}}}, "SiO₂": {"is": "amorphous SiO₂ with 4.1 OH per nm²", "note": "This is one patch of 1.5 nm² of one glass, whose sites differ from each other and from other patches'. It has strained small rings, and hollows about 5 Å deep.", "slab's_band_edges_from_the_vacuum_eV": {"r²SCAN+rVV10": {"highest_filled": -8.15, "lowest_empty": -1.93}, "HSE06-D3(BJ)": {"highest_filled": -9.09, "lowest_empty": -1.75}}}}, "precursor_on_the_clean_surfaces": {"oxidised Co": {"cell": "1.40 nm², 120 atoms before the gas, 1×1 k-points and 540 eV", "doubts": ["Some of these results are doubtful; see the notes after them."], "whole_molecule": {"held_by": "1 bond between its Mo and the face's O, 2 bonds between its Cl and the face's Co and 2 hydrogen bonds between its Cl and the face's H", "shortest_distances_Å": {"its Mo to the face's O": 1.74, "its Cl to the face's H": 2.28}, "its_most_stretched_bond": "Mo–Cl, by 17%", "bader_charge_of_the_bound_molecule_e": -0.72, "binding_energy_eV": {"r²SCAN+rVV10": -4.48, "rev-vdW-DF2": -4.07, "optB88-vdW": -4.3, "HSE06-D3(BJ)": -4.67, "spread": "0.60 eV (13%)"}, "vibrations": "calculated", "desorption": {"log10_prefactor_per_second_at_400_C": 17.3, "log10_rate_constant_per_second": {"r²SCAN+rVV10": [-24.5, -15.2, -9.3], "rev-vdW-DF2": [-20.5, -12.1, -6.7], "optB88-vdW": [-22.8, -13.8, -8.2], "HSE06-D3(BJ)": [-26.4, -16.6, -10.4], "spread": [5.9, 4.5, 3.7]}}}, "fastest_reaction_by_r²SCAN+rVV10_at_400_C": {"equation": "MoCl₅ → MoCl₄* + Cl*", "doubts": ["Its top is the highest structure on the lowest way through all that DFT's search calculated, and may be no true saddle.", "Some of these results are doubtful; see the notes after them."], "sort": "scission of its Mo–Cl bond", "lengths_at_its_top_Å": {"Mo–Cl, parting": 3.57, "Mo–O, forming": 1.72, "Cl–Co, forming": 2.25}, "bader_charge_of_the_gas's_atoms_at_its_end_e": -1.03, "reaction_energy_eV": {"r²SCAN+rVV10": -4.38, "rev-vdW-DF2": -3.93, "optB88-vdW": -4.11, "HSE06-D3(BJ)": -3.93, "spread": "0.45 eV (10%)"}, "vibrations": "calculated", "log10_prefactor_per_second_at_400_C": 13.2, "notes_on_the_results": {"doubts": ["An approximate top stands in for its transition state, so its rate is rough. By r²SCAN+rVV10 at 400 °C its product mostly falls back, so its rate rests on the assumed further step, and would be higher if that is quicker.", "Its reaction energy is that of a lower form of the product, to which no way was calculated."]}}, "notes_on_the_results": {"doubts": ["The face has rearranged under the bound molecule, in that 3 of its Co–O and 1 of its O–H bonds parted. The binding includes that, and no barrier to it was searched for."]}}, "SiO₂": {"cell": "1.45 nm², 101 atoms before the gas, 1×1 k-points and 540 eV", "whole_molecule": {"held_by": "1 bond between its Mo and the face's O and 1 hydrogen bond between its Cl and the face's H", "shortest_distances_Å": {"its Mo to the face's O": 2.28, "its Cl to the face's H": 2.11}, "bader_charge_of_the_bound_molecule_e": -0.04, "binding_energy_eV": {"r²SCAN+rVV10": -1.08, "rev-vdW-DF2": -0.9, "optB88-vdW": -1.18, "HSE06-D3(BJ)": -1.15, "spread": "0.28 eV (26%)"}, "vibrations": "calculated", "desorption": {"log10_prefactor_per_second_at_400_C": 17.6, "log10_rate_constant_per_second": {"r²SCAN+rVV10": [8.3, 10.4, 11.7], "rev-vdW-DF2": [10.0, 11.7, 12.8], "optB88-vdW": [7.4, 9.7, 11.1], "HSE06-D3(BJ)": [7.6, 9.9, 11.3], "spread": [2.6, 2.0, 1.7]}}}, "fastest_reaction_by_r²SCAN+rVV10_at_400_C": {"equation": "O–H* + MoCl₅ → O–MoCl₄* + HCl", "doubts": ["Some of these results are doubtful; see the notes after them."], "sort": "exchange of its Cl with the face's O–H", "lengths_at_its_top_Å": {"O–H, parting": 1.83, "H–Cl, forming": 1.31, "Mo–O, forming": 1.96}, "reaction_energy_with_the_by_product_in_the_gas_eV": {"r²SCAN+rVV10": -0.2, "rev-vdW-DF2": -0.15, "optB88-vdW": -0.4, "HSE06-D3(BJ)": -0.35, "spread": "0.25 eV (125%)"}, "the_same_with_the_product_settled_to_a_lower_form_which_the_rates_do_not_use_eV": {"r²SCAN+rVV10": -0.67, "rev-vdW-DF2": -0.5, "optB88-vdW": -0.65, "HSE06-D3(BJ)": -0.72, "spread": "0.22 eV (33%)"}, "desorption_barrier_of_the_by_product_eV": {"r²SCAN+rVV10": 0.34, "rev-vdW-DF2": 0.31, "optB88-vdW": 0.4, "HSE06-D3(BJ)": 0.37, "spread": "0.09 eV (26%)"}, "vibrations": "calculated", "log10_prefactor_per_second_at_400_C": 13.3, "notes_on_the_results": {"doubts": ["Another proposed path, which might be lower, came to nothing in DFT."]}}, "other_reactions": [{"equation": "MoCl₅ → MoCl₄* + Cl*", "no_result": "DFT followed it, but its top, its product or its rate was unsound, so its values are left out. As calculated it wasn't clearly faster than those that are given, though it might be."}]}}, "inhibitor_on_the_clean_surfaces": {"oxidised Co": {"cell": "1.40 nm², 120 atoms before the gas, 1×1 k-points and 540 eV", "whole_molecule": {"held_by": "2 bonds between its O and the face's Co, 2 hydrogen bonds between its H and the face's O and 1 hydrogen bond between its O and the face's H", "shortest_distances_Å": {"its O to the face's Co": 2.18, "its H to the face's O": 1.42, "its O to the face's H": 2.2}, "its_most_stretched_bond": "O–H, by 12%", "bader_charge_of_the_bound_molecule_e": -0.08, "binding_energy_eV": {"r²SCAN+rVV10": -2.22, "rev-vdW-DF2": -1.75, "optB88-vdW": -1.98, "HSE06-D3(BJ)": -2.17, "spread": "0.47 eV (21%)"}, "vibrations": "calculated", "desorption": {"log10_prefactor_per_second_at_400_C": 20.8, "log10_rate_constant_per_second": {"r²SCAN+rVV10": [-0.5, 4.3, 7.2], "rev-vdW-DF2": [4.0, 7.8, 10.1], "optB88-vdW": [1.8, 6.0, 8.7], "HSE06-D3(BJ)": [0.0, 4.6, 7.6], "spread": [4.5, 3.5, 2.9]}}}, "fastest_reaction_by_r²SCAN+rVV10_at_400_C": {"equation": "OH* + BuPO₃H₂ → O₂P(OH)Bu* + H₂O", "doubts": ["Some of these results are doubtful; see the notes after them."], "sort": "condensation of its O–H with the face's O–H group", "reaction_energy_with_the_by_product_in_the_gas_eV": {"r²SCAN+rVV10": -1.37, "rev-vdW-DF2": -1.14, "optB88-vdW": -1.29, "HSE06-D3(BJ)": -1.47, "spread": "0.33 eV (24%)"}, "the_same_with_the_product_settled_to_a_lower_form_which_the_rates_do_not_use_eV": {"r²SCAN+rVV10": -1.55, "rev-vdW-DF2": -1.3, "optB88-vdW": -1.49, "HSE06-D3(BJ)": -1.67, "spread": "0.37 eV (24%)"}, "desorption_barrier_of_the_by_product_eV": {"r²SCAN+rVV10": 1.36, "rev-vdW-DF2": 1.14, "optB88-vdW": 1.19, "HSE06-D3(BJ)": 1.29, "spread": "0.22 eV (16%)"}, "vibrations": "calculated and estimated", "notes_on_the_results": {"doubts": ["No barrier was found on the path to its product, so its rate is an upper limit."]}}, "other_reactions": [{"equation": "BuPO₃H₂ → O₂P(OH)Bu* + H*, by O–H scission", "doubts": ["Some of these results are doubtful; see the notes after them."], "r²SCAN+rVV10": {"reaction_energy_eV": -2.9}, "notes_on_the_results": {"doubts": ["No barrier was found.", "Its reaction energy is that of a lower form of the product, to which no way was calculated."]}}]}, "SiO₂": {"cell": "1.45 nm², 101 atoms before the gas, 1×1 k-points and 540 eV", "whole_molecule": {"held_by": "2 hydrogen bonds between its O and the face's H and 2 hydrogen bonds between its H and the face's O", "shortest_distances_Å": {"its O to the face's H": 1.61, "its H to the face's O": 1.77}, "bader_charge_of_the_bound_molecule_e": 0.02, "binding_energy_eV": {"r²SCAN+rVV10": -1.62, "rev-vdW-DF2": -1.52, "optB88-vdW": -1.73, "HSE06-D3(BJ)": -1.7, "ωB97M-V": -1.57, "spread": "0.21 eV (13%)"}, "vibrations": "calculated", "desorption": {"log10_prefactor_per_second_at_400_C": 20.5, "log10_rate_constant_per_second": {"r²SCAN+rVV10": [5.8, 9.1, 11.2], "rev-vdW-DF2": [6.8, 9.9, 11.8], "optB88-vdW": [4.8, 8.3, 10.5], "HSE06-D3(BJ)": [5.0, 8.5, 10.7], "ωB97M-V": [6.3, 9.5, 11.5], "spread": [2.0, 1.6, 1.3]}}}, "fastest_reaction_by_r²SCAN+rVV10_at_400_C": {"equation": "OH* + BuPO₃H₂ → O₂P(OH)Bu* + H₂O", "sort": "condensation of its O–H with the face's O–H group", "lengths_at_its_top_Å": {"O–H, parting": 1.57, "Si–O, parting": 2.0, "H–O, forming": 1.0, "Si–O, forming": 1.71}, "reaction_energy_with_the_by_product_in_the_gas_eV": {"r²SCAN+rVV10": -0.85, "rev-vdW-DF2": -0.8, "optB88-vdW": -0.96, "HSE06-D3(BJ)": -0.97, "ωB97M-V": -0.88, "spread": "0.17 eV (20%)"}, "the_same_with_the_product_settled_to_a_lower_form_which_the_rates_do_not_use_eV": {"r²SCAN+rVV10": -1.06, "rev-vdW-DF2": -1.01, "optB88-vdW": -1.19, "HSE06-D3(BJ)": -1.18, "ωB97M-V": -1.04, "spread": "0.18 eV (17%)"}, "desorption_barrier_of_the_by_product_eV": {"r²SCAN+rVV10": 0.46, "rev-vdW-DF2": 0.36, "optB88-vdW": 0.41, "HSE06-D3(BJ)": 0.38, "ωB97M-V": 0.41, "spread": "0.10 eV (22%)"}, "vibrations": "calculated", "log10_prefactor_per_second_at_400_C": 12.1}, "other_reactions": [{"equation": "BuPO₃H₂ → O₂P(OH)Bu* + H*, by O–H scission, opening one of the face's Si–O bonds", "doubts": ["Some of these results are doubtful; see the notes after them."], "r²SCAN+rVV10": {"reaction_energy_eV": -1.45}, "notes_on_the_results": {"doubts": ["At 400 °C its product mostly falls back.", "Its top has no imaginary vibration among the atoms that were moved, so it's very flat, or needs more of the face to move.", "Its reaction energy is that of a lower form of the product, to which no way was calculated."]}}]}}, "inhibitor_layers": {"oxidised Co": {"form": "a layer of PC₄H₁₀O₃ and H from BuPO₃H₂, held by O–Co bonds (BuPO₃H₂ → PC₄H₁₀O₃* + H*)", "doubts": ["Some of these results are doubtful; see the notes after them."], "molecules_in_the_cell": 4, "molecules_per_nm2": 2.8, "height_Å": 6.7, "bonds_to_the_face": {"O–Co": {"for_each_molecule": 2.5, "mean_Å": 2.04}}, "hydrogen_bonds": {"the face's O–H to its O": {"for_each_molecule": 3.5, "mean_Å": 1.71}, "its O–H to the face's O": {"for_each_molecule": 0.2, "mean_Å": 1.76}}, "share_of_the_face_hidden_from_above": 0.88, "widest_opening_from_above_Å": 1.6, "widest_opening_with_one_missing_Å": 4.4, "face's_protons_left_in_the_cell": {"O–H": 15}, "energy_of_adding_the_first_eV": {"r²SCAN+rVV10": -3.22, "rev-vdW-DF2": -2.78, "optB88-vdW": -3.01, "HSE06-D3(BJ)": -3.38, "spread": "0.60 eV (19%)"}, "loss_by_heat": {"equation": "C₄H₉O₃P* + H* → C₄H₁₀ + O₃P*", "doubts": ["Some of these results are doubtful; see the notes after them."], "reaction_energy_with_the_by_product_in_the_gas_eV": {"r²SCAN+rVV10": 2.42, "rev-vdW-DF2": 1.68, "optB88-vdW": 1.87, "HSE06-D3(BJ)": 4.14, "spread": "2.46 eV (102%)"}, "vibrations": "calculated", "notes_on_the_results": {"doubts": ["The layer is crowded, in that its weakest molecule gains 0.6 eV less than a lone one in r²SCAN+rVV10. Any one molecule's loss can relieve that, so a fast loss may only thin the layer."]}}, "loss_by_H₂": {"equation": "C₄H₉O₃P* + H* + H₂ → BuPO₃H₂ + H* (one of its paths)", "doubts": ["Some of these results are doubtful; see the notes after them."], "note": "In r²SCAN+rVV10 its top is crossed far faster than this, and the rate is set by the escape of what leaves.", "reaction_energy_with_the_by_product_adsorbed_eV": {"r²SCAN+rVV10": 1.15, "rev-vdW-DF2": 0.85, "optB88-vdW": 0.91, "HSE06-D3(BJ)": 1.25, "spread": "0.40 eV (35%)"}, "vibrations": "calculated", "notes_on_the_results": {"doubts": ["The layer is crowded, in that its weakest molecule gains 0.6 eV less than a lone one in r²SCAN+rVV10. Any one molecule's loss can relieve that, so a fast loss may only thin the layer."]}}, "notes_on_the_results": {"doubts": ["A proton moved as the first molecule relaxed, so that its energy is that of PC₄H₉O₃, and not quite its equation's.", "The layer with a hole lies 0.5 eV above the best packing of as many molecules, and one of its face's atoms is 1.9 Å from its place on the clean face. So the hole may be more reactive than a site that was never filled."]}}, "SiO₂": {"form": "a layer of PC₄H₁₀O₃ from BuPO₃H₂, held by O–Si bonds, in place of some of the face's OH (BuPO₃H₂ + OH* → PC₄H₁₀O₃* + H₂O)", "molecules_in_the_cell": 5, "molecules_per_nm2": 3.4, "height_Å": 6.0, "bonds_to_the_face": {"O–Si": {"for_each_molecule": 1.0, "mean_Å": 1.62}}, "hydrogen_bonds": {"the face's O–H to its O": {"for_each_molecule": 0.2, "mean_Å": 1.59}, "its O–H to the face's O": {"for_each_molecule": 0.2, "mean_Å": 1.89}}, "share_of_the_face_hidden_from_above": 0.88, "widest_opening_from_above_Å": 2.2, "widest_opening_with_one_missing_Å": 2.9, "face's_protons_left_in_the_cell": {"O–H": 1}, "energy_of_adding_the_first_eV": {"r²SCAN+rVV10": -1.03, "rev-vdW-DF2": -1.0, "optB88-vdW": -1.17, "HSE06-D3(BJ)": -1.16, "ωB97M-V": -1.01, "spread": "0.17 eV (17%)"}, "loss_by_heat": {"equation": "C₄H₁₀O₃P* + H* → BuPO₃H₂", "doubts": ["Some of these results are doubtful; see the notes after them."], "note": "In r²SCAN+rVV10 its top is crossed far faster than this, and the rate is set by the escape of what leaves.", "reaction_energy_with_the_by_product_in_the_gas_eV": {"r²SCAN+rVV10": 3.76, "rev-vdW-DF2": 3.46, "optB88-vdW": 3.73, "HSE06-D3(BJ)": 3.72, "ωB97M-V": 3.72, "spread": "0.30 eV (8%)"}, "vibrations": "calculated", "notes_on_the_results": {"doubts": ["The layer is crowded, in that its weakest molecule gains 0.4 eV less than a lone one in r²SCAN+rVV10. Any one molecule's loss can relieve that, so a fast loss may only thin the layer.", "At the end of the path of C₄H₁₀O₃P* + H* → BuPO₃H₂, what should leave has given a proton away, and is still bonded to the face's Si. So that state isn't the equation's products, and no energy is given for those on the surface."]}}, "loss_by_H₂": {"equation": "C₄H₁₀O₃P* + H₂ → BuPO₃H₂ + H*", "doubts": ["Some of these results are doubtful; see the notes after them."], "vibrations": "calculated", "notes_on_the_results": {"doubts": ["The layer is crowded, in that its weakest molecule gains 0.4 eV less than a lone one in r²SCAN+rVV10. Any one molecule's loss can relieve that, so a fast loss may only thin the layer."]}}}}, "precursor_on_a_full_layer": {"oxidised Co": {"note": "These take the layer as given, though r²SCAN+rVV10 doesn't show it to stay at 550 °C.", "cell": "1.40 nm², with 196 atoms in the slab and its layer, 1×1 k-points and a cutoff of 540 eV", "whole_molecule": {"held_by": "bonding of its Mo to an inhibitor's O and hydrogen bonding of its Cl to an inhibitor's H", "shortest_distances_Å": {"its Cl to an inhibitor's H": 1.98, "its Mo to an inhibitor's O": 2.13}, "height_of_its_Mo_above_the_undisturbed_layer's_highest_heavy_atom_Å": -1.9, "bader_charge_of_the_bound_molecule_e": -0.77, "binding_energy_eV": {"r²SCAN+rVV10": -1.95, "rev-vdW-DF2": -1.64, "optB88-vdW": -2.0, "HSE06-D3(BJ)": -1.4, "spread": "0.60 eV (31%)"}, "vibrations": "estimated", "desorption": {"log10_prefactor_per_second_at_400_C": 17.5, "log10_rate_constant_per_second": {"r²SCAN+rVV10": [-1.0, 3.2, 5.8], "rev-vdW-DF2": [2.0, 5.5, 7.7], "optB88-vdW": [-1.5, 2.8, 5.4], "HSE06-D3(BJ)": [4.3, 7.3, 9.1], "spread": [5.8, 4.5, 3.7]}}}, "fastest_reaction_by_r²SCAN+rVV10_at_400_C": {"equation": "[C₄H₉O₃P]H* + MoCl₅ → [C₄H₉O₃P]MoCl₄* + HCl, where the inhibitor's group is in square brackets", "doubts": ["Some of these results are doubtful; see the notes after them."], "sort": "an attack at the inhibitor's own O–H, with the precursor bonding to that group's free O", "lengths_at_its_top_Å": {"O–H, parting": 1.47, "H–Cl, forming": 1.38, "Mo–O, forming": 1.94}, "reaction_energy_with_the_by_product_in_the_gas_eV": {"r²SCAN+rVV10": -0.74, "rev-vdW-DF2": -0.57, "optB88-vdW": -0.87, "HSE06-D3(BJ)": -0.22, "spread": "0.65 eV (88%)"}, "desorption_barrier_of_the_by_product_eV": {"r²SCAN+rVV10": 0.5, "rev-vdW-DF2": 0.44, "optB88-vdW": 0.51, "HSE06-D3(BJ)": 0.59, "spread": "0.15 eV (30%)"}, "vibrations": "calculated and estimated", "log10_prefactor_per_second_at_400_C": 13.2, "notes_on_the_results": {"doubts": ["Its saddle wasn't followed down to the reactants and the products.", "In r²SCAN+rVV10 the precursor's Mo has a moment of 1.5 in the reaction's top, against 0.8 in the gas, and the cell's gap has closed. So it has probably traded an electron with the face, which semilocal functionals make too easy.", "Its product's acid group has another O that could also bond to the Mo. That chelate wasn't searched for, and may be lower.", "Other bonds changed too, or an inhibitor was pushed up, and the energies include that."]}}}, "SiO₂": {"cell": "1.45 nm², with 181 atoms in the slab and its layer, 1×1 k-points and a cutoff of 540 eV", "doubts": ["Some of these results are doubtful; see the notes after them."], "not_searched": ["The clean face's reaction MoCl₅ → MoCl₄* + Cl* wasn't searched here."], "whole_molecule": {"held_by": "no bond or hydrogen bond, going by distances", "shortest_distances_Å": {"its Mo to an inhibitor's O": 3.42}, "height_of_its_Mo_above_the_undisturbed_layer's_highest_heavy_atom_Å": -1.8, "bader_charge_of_the_bound_molecule_e": 0.01, "binding_energy_eV": {"r²SCAN+rVV10": -0.8, "rev-vdW-DF2": -0.63, "optB88-vdW": -0.97, "HSE06-D3(BJ)": -0.9, "spread": "0.34 eV (42%)"}, "vibrations": "estimated", "desorption": {"log10_prefactor_per_second_at_400_C": 16.5, "log10_rate_constant_per_second": {"r²SCAN+rVV10": [11.3, 12.5, 13.2], "rev-vdW-DF2": [12.9, "at once", "at once"], "optB88-vdW": [9.7, 11.2, 12.2], "HSE06-D3(BJ)": [10.3, 11.7, 12.6], "spread": [3.2, null, null]}}}, "fastest_reaction_by_r²SCAN+rVV10_at_400_C": {"equation": "[C₄H₉O₃P]H* + MoCl₅ → [C₄H₉O₃P]MoCl₄* + HCl, where the inhibitor's group is in square brackets", "doubts": ["Some of these results are doubtful; see the notes after them."], "sort": "an attack at the inhibitor's own O–H", "lengths_at_its_top_Å": {"O–H, parting": 1.31, "H–Cl, forming": 1.49, "Mo–O, forming": 2.1}, "reaction_energy_with_the_by_product_in_the_gas_eV": {"r²SCAN+rVV10": 0.03, "rev-vdW-DF2": 0.1, "optB88-vdW": -0.19, "HSE06-D3(BJ)": -0.1, "spread": "0.29 eV"}, "desorption_barrier_of_the_by_product_eV": {"r²SCAN+rVV10": 0.67, "rev-vdW-DF2": 0.6, "optB88-vdW": 0.7, "HSE06-D3(BJ)": 0.67, "spread": "0.10 eV (15%)"}, "vibrations": "calculated and estimated", "log10_prefactor_per_second_at_400_C": 12.2, "notes_on_the_results": {"doubts": ["Its saddle wasn't followed down to the reactants and the products.", "Its product's acid group has another O that could also bond to the Mo. That chelate wasn't searched for, and may be lower."]}}, "notes_on_the_results": {"doubts": ["D3's coefficients for Mo switch near these structures, by a step of about 0.10 eV for each such atom, so HSE06-D3(BJ)'s values are less sure."]}}}, "precursor_on_a_layer_with_one_molecule_missing": {"oxidised Co": {"note": "These take the layer as given, though r²SCAN+rVV10 doesn't show it to stay at 550 °C.", "cell": "1.40 nm², with 177 atoms in the slab and its layer, 1×1 k-points and a cutoff of 540 eV", "doubts": ["Some of these results are doubtful; see the notes after them."], "whole_molecule": {"held_by": "bonding of its Mo to the face's O, bonding of its Cl to the face's Co and hydrogen bonding of its Cl to an inhibitor's H", "shortest_distances_Å": {"its Cl to an inhibitor's H": 1.89, "its Cl to the face's Co": 2.32, "its Mo to the face's O": 2.04}, "height_of_its_Mo_above_the_undisturbed_layer's_highest_heavy_atom_Å": -3.0, "bader_charge_of_the_bound_molecule_e": -0.94, "binding_energy_eV": {"r²SCAN+rVV10": -2.45, "rev-vdW-DF2": -1.65, "optB88-vdW": -2.03, "HSE06-D3(BJ)": -1.82, "spread": "0.80 eV (33%)"}, "vibrations": "estimated", "desorption": {"log10_prefactor_per_second_at_400_C": 17.3, "log10_rate_constant_per_second": {"r²SCAN+rVV10": [-5.5, -0.4, 2.8], "rev-vdW-DF2": [2.2, 5.6, 7.8], "optB88-vdW": [-1.4, 2.8, 5.5], "HSE06-D3(BJ)": [0.6, 4.3, 6.7], "spread": [7.7, 6.0, 5.0]}}}, "notes_on_the_results": {"doubts": ["Other bonds changed too, or an inhibitor was pushed up, and the energies include that."]}}, "SiO₂": {"cell": "1.45 nm², with 165 atoms in the slab and its layer, 1×1 k-points and a cutoff of 540 eV", "not_searched": ["The clean face's reaction MoCl₅ → MoCl₄* + Cl* wasn't searched here."], "whole_molecule": {"held_by": "bonding of its Mo to an inhibitor's O and hydrogen bonding of its Cl to the face's H", "shortest_distances_Å": {"its Cl to the face's H": 2.18, "its Mo to an inhibitor's O": 2.05}, "height_of_its_Mo_above_the_undisturbed_layer's_highest_heavy_atom_Å": -3.0, "bader_charge_of_the_bound_molecule_e": -0.15, "binding_energy_eV": {"r²SCAN+rVV10": -1.66, "rev-vdW-DF2": -1.53, "optB88-vdW": -1.87, "HSE06-D3(BJ)": -1.83, "spread": "0.34 eV (20%)"}, "vibrations": "estimated", "desorption": {"log10_prefactor_per_second_at_400_C": 17.6, "log10_rate_constant_per_second": {"r²SCAN+rVV10": [2.2, 5.6, 7.8], "rev-vdW-DF2": [3.4, 6.6, 8.6], "optB88-vdW": [0.1, 4.0, 6.5], "HSE06-D3(BJ)": [0.5, 4.3, 6.7], "spread": [3.3, 2.6, 2.1]}}}, "fastest_reaction_by_r²SCAN+rVV10_at_400_C": {"equation": "[C₄H₉O₃P]H* + MoCl₅ → [C₄H₉O₃P]MoCl₄* + HCl, where the inhibitor's group is in square brackets", "doubts": ["Some of these results are doubtful; see the notes after them."], "sort": "an attack at the inhibitor's own O–H, with the precursor bonding to that group's free O", "reaction_energy_with_the_by_product_in_the_gas_eV": {"r²SCAN+rVV10": 0.0, "rev-vdW-DF2": 0.0, "optB88-vdW": -0.33, "HSE06-D3(BJ)": -0.2, "spread": "0.33 eV"}, "vibrations": "estimated", "notes_on_the_results": {"doubts": ["Its energy rises all the way to its products, with no transition state.", "Its product's acid group has another O that could also bond to the Mo. That chelate wasn't searched for, and may be lower.", "In the learned potential its products didn't keep the equation's bonds while they lay together on the surface, so only their energy apart is given."]}}}}, "comparison": {"about": "These are calculated steps on ideal slabs, and no forecast of whether or where a film grows, even where the methods agree. A rule that we built on such steps called 22 of 50 published cases of selective deposition rightly (44%), where always saying “no selectivity” gets 25. What follows comes from the same states as the rates above. The precursor's uptake is how often an empty site gains it for at least a second. Where the bound molecule stays that long, every collision is assumed to count, less any that a calculated saddle before that state turns back. Otherwise it's the collisions times the chance of its likeliest reaction that leaves its central atom there. It has a range where a product can fall back or carry that atom off, or where the whole molecule, if it ignored its neighbours, would fill most sites but leaves within a second, as the further step that uses that state up takes a second or no time. Where r²SCAN+rVV10 has a by-product leave within that second, its calculated exit is the further step, and gives no range. By our own criterion the inhibitor stays where a lone molecule takes the layer's form within 100 s at 100 Pa, and then can't return to the gas within a second. A form that loses an H to a metal, or an acidic one to a bare metallic nitride's N or a metal's adsorbed O (whose hop to the metal is assumed), stays instead unless it's over 0.2 eV uphill in free energy, with that H adsorbed or gone as H₂ at 0.1 Pa, and always where we lack the H's energy. The layer is then taken to be complete, unless heat removes one of its molecules, or takes one over the top of a scission on a metal (other than a β hydrogen's), within a second, which may only thin it, and the precursor then has no rate. Nor has it where a form that wouldn't last crosses such a top, or loses one of two fragments other than H, sooner than it returns to the gas. Otherwise, where no form stays the surface is taken to be clean, though a few molecules may still break there, and where only another form does, whose layer wasn't calculated, the precursor has no rate. A layer is full by our own cut-off on what a further molecule gains, and a missing molecule's site is as it was before the inhibitor came. Further bonds, cross-links and reactions of a molecule's leftover ligands are left out, and only a few sorts of loss were searched. A form that has given off a by-product is assumed not to return, though on a hydroxylated oxide it might, by taking a neighbouring OH's proton.", "the_inhibitor's_fate": {"oxidised Co": {"r²SCAN+rVV10": ["stays", "stays, but may thin as its last molecule goes back", "stays in another form"], "rev-vdW-DF2": ["stays, but may thin as its last molecule goes back", "stays in another form", "stays in another form"], "optB88-vdW": ["stays, but may thin as its last molecule goes back", "stays, but may thin as its last molecule goes back", "stays in another form"], "HSE06-D3(BJ)": ["stays", "stays, but may thin as its last molecule goes back", "stays in another form"]}, "SiO₂": {"r²SCAN+rVV10": ["stays", "stays", "stays"], "rev-vdW-DF2": ["stays", "stays", "stays"], "optB88-vdW": ["stays", "stays", "stays"], "HSE06-D3(BJ)": ["stays", "stays", "stays"], "ωB97M-V": ["stays", "stays", "stays"]}}, "log10_of_the_precursor's_uptake_on_oxidised Co_over_that_on_SiO₂": {"without the inhibitor": {"r²SCAN+rVV10": [1.0, 1.8, 2.2], "rev-vdW-DF2": [2.0, 2.5, 2.8], "optB88-vdW": [0.0, 0.4, 1.0], "HSE06-D3(BJ)": [0.3, 1.1, 1.6], "spread": [2.0, 2.1, 1.8]}}, "at_400_C": {"the inhibitor": "By r²SCAN+rVV10, on oxidised Co the inhibitor stays, but may thin as its last molecule goes back, and on SiO₂ it stays. On oxidised Co the layer's form comes from scission of its O–H bond, but a lone molecule mostly reacts by condensation of its O–H with the face's O–H group, from which no way to that form was calculated. By rev-vdW-DF2, on oxidised Co it stays in another form.", "without the inhibitor": "By r²SCAN+rVV10, on oxidised Co the precursor binds by 4.5 eV and stays, and is assumed to be taken up at every collision, which is an upper limit, as any barrier on its way in is left out. On oxidised Co the face has to rearrange to reach its bound state. On SiO₂ the precursor is taken up by reacting (O–H* + MoCl₅ → O–MoCl₄* + HCl), at about 10^2 s⁻¹. On SiO₂ that reaction may have an easier way than the one that is given, so the rate may be too low. Its calculated uptake is at least tenfold faster on oxidised Co by r²SCAN+rVV10, rev-vdW-DF2 and HSE06-D3(BJ), but within tenfold on the two by optB88-vdW. It's over 1 s⁻¹ on both by all 4 methods."}}, "run_times": {"about": "Measured hours of all the calculations that this pair draws on, most of which other records share. A card is a GPU.", "programs": ["dft", "dft", "PET-MAD-S 1.6.0", "PET-OMat-S 1.0.0", "simple-dftd3 1.7"], "r²SCAN+rVV10": {"core_hours": 2371.52, "card_hours": 2.6}, "rev-vdW-DF2": {"core_hours": 138.46}, "optB88-vdW": {"core_hours": 135.73}, "HSE06-D3(BJ)": {"core_hours": 815.01, "card_hours": 0.41}, "ωB97M-V": {"core_hours": 3.34, "card_hours": 0.28}, "searches, and other runs": {"core_hours": 976.75, "card_hours": 0.38}}}